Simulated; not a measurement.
{"formula": "Ca2(Cl2)(SO4)2", "space_group": "C2/m", "property": "band gap", "method": {"name": "HSE06, without phonons or spin–orbit coupling, but for the values that name the coupling", "program": "dft", "known_error": "In our tests on 150 semiconductors to which it gave 1 to 4 eV, HSE06 missed the measured gap by 0.3 eV on average, and was up to about 1 eV too narrow in ionic ones."}, "notes": ["Coordinates of k are in the reciprocal axes of the conventional cell."], "values": {"band_gap_eV": 3.89, "gap_type": "indirect", "valence_top_at": "zone-boundary point k = (1, 0, 0)", "conduction_bottom_at": "zone-boundary point k = (0, 0, 0.5)", "least_direct_gap_eV": 3.97, "least_direct_gap_at": "zone-boundary point k = (1, 0, −0.5)", "band_gap_with_spin_orbit_eV": 3.89}, "structure": {"cell": {"a": 11.053, "b": 6.241, "c": 6.553, "beta": 100.75}, "sites": [["Ca", "4i", 0.2023, 0, 0.3158], ["S", "4i", 0.139, 0, 0.7539], ["Cl", "4i", 0.4836, 0, 0.8459], ["O", "4i", 0.0061, 0, 0.7442], ["O", "4i", 0.2052, 0, 0.969], ["O", "8j", 0.1762, 0.1894, 0.6393]], "relaxed_in": "r²SCAN", "starting_structure": "a calculated one from the Alexandria database"}, "ground_state": {"method": "r²SCAN", "program": "dft", "energy_above_hull_meV_per_atom": 78, "band_gap_eV": 2.51, "magnetic_order": "none"}, "notes_on_the_results": {"notes": ["Spin–orbit coupling doesn't change the gap in r²SCAN on this structure, and so is taken not to change HSE06's."]}, "run_times": {"this_property": ["HSE06 single point with band energies (14 atoms, 48 k-points, bands at 4 k-points): 27 s on 16 vCPUs (Intel Xeon).", "r²SCAN+SOC single point with band energies (14 atoms, 48 k-points, with a search for the band edges over many further k-points): 18 s on 16 vCPUs (Intel Xeon).", "Together these used 12 vCPU-minutes.", "Of these, the runs added for a study of the band edges with spin–orbit coupling (methods run: r²SCAN+SOC) used 4.8 vCPU-minutes.", "A calculation may also rest on runs that weren't added for it."]}}